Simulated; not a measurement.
{"formula": "Ca2EuSbO6", "space_group": "Pc", "property": "Mössbauer parameters", "of": {"nucleus": "151Eu"}, "method": {"name": "r²SCAN", "program": "dft", "known_error": "In our tests its isomer shifts missed 26 measured ones by 1.3 mm/s on average, of a range of 14."}, "notes": ["The parameters are for atoms at rest. Velocities are for the γ ray of 21.54 keV. The coupling is eQVzz, for the ground level's tabulated quadrupole moment Q of +903 mb (Stone, IAEA, INDC(NDS)-0833, 2021).", "The isomer shift is against EuF₃, from the density at the nucleus by a straight line that is fitted to the measured shifts of 26 sites. It spreads the shifts of Eu(II) about half as widely again as they are measured. For Eu(III) it has held only in oxides and a fluoride. Beside Cl and Br, r²SCAN left that ion partly divalent, and its shift 4 mm/s too low. We haven't compared this nucleus's calculated couplings with measured ones.", "Spin–orbit coupling is left out, which can move the gradients at and beside Eu and Sb. In our tests it moved some heavy elements' by next to nothing, and Bi's in Bi₂Se₃ by over half.", "The gradients are those of the magnetic state, whose order, uneven filling of the orbitals or slight distortion can give a site a gradient or an asymmetry that the structure's symmetry forbids.", "The line was fitted to shifts from −13.6 to +0.8 mm/s, so one outside that range may be further off.", "The remaining notes are on the crystal's structure and ground state.", "r²SCAN puts Eu's filled 4f levels too high, which narrows the gap of a compound of divalent Eu or closes it, and its volume can be 5% too small. It also binds trivalent Eu too weakly, by about 0.6 eV for each Eu atom beyond its usual error, in our test against measurement.", "Beside the open 4f shell of trivalent Ce, Eu or Yb, the gap in r²SCAN usually opens at the 4f levels, and was 4 to 8 times too narrow in our tests on five oxides.", "r²SCAN can choose the wrong magnetic order, or give one to a crystal that really has none."], "caution": "The crystal's structure or ground state is in some doubt; see the notes after the results.", "values": {"sites": {"Eu": {"isomer_shift_mm_per_s": 1.4, "quadrupole_coupling_mm_per_s": null}}}, "structure": {"cell": {"a": 5.596, "b": 5.86, "c": 9.809, "beta": 124.36}, "sites": [["Ca", "2a", 0, 0.1974, 0], ["Ca", "2a", 0.2295, 0.2459, 0.7466], ["Eu", "2a", 0.4521, 0.3119, 0.4882], ["Sb", "2a", 0.7308, 0.2452, 0.2488], ["O", "2a", 0.0796, 0.0691, 0.3082], ["O", "2a", 0.3927, 0.4275, 0.199], ["O", "2a", 0.4948, 0.0403, 0.6754], ["O", "2a", 0.6222, 0.3112, 0.0212], ["O", "2a", 0.8315, 0.1875, 0.4767], ["O", "2a", 0.9878, 0.4786, 0.8253]], "relaxed_in": "r²SCAN", "starting_structure": "a guess, made by putting other elements into another crystal's structure, and relaxing or resizing it with learned potentials"}, "ground_state": {"method": "r²SCAN", "program": "dft", "energy_above_hull_meV_per_atom": 2, "magnetic_order": "ferromagnetic", "kind_of_order_is_decided_in_this_method": false}, "notes_on_the_results": {"notes": ["At Eu the calculation gives a quadrupole coupling eQVzz of −21.73 mm/s, from Vzz = −17.3 at 41° to its shortest bond (to O) and η = 0.66, with Vzz in 10²¹ V/m².", "No quadrupole coupling is given as a value, since the f shell isn't half full, and this calculation can't be relied on for which of its orbitals are filled.", "No hyperfine field is given, since in our tests at Eu and Gd its contact part was 3 to 8 times the whole measured field.", "The remaining notes are on the crystal's structure and ground state.", "Its Eu has a moment of about 6 μB, which marks it as trivalent, or nearly so. The real trivalent ion has no moment in its ground state, since its orbital moment, which is left out here, cancels its spin. r²SCAN also puts its one empty majority-spin 4f level at or just above the Fermi level, which closes any real gap or makes it far too narrow.", "The magnetic order is undecided, since the lowest states are too close to rank with confidence.", "The gap depends on the order: in r²SCAN and on the same k-points, another state, with opposed spins and no net moment, has a gap that is 0.08 eV wider."]}, "run_times": {"this_property": ["r²SCAN single point with electric field gradients (20 atoms, 160 k-points, spin-polarised): 3.8 min on 16 vCPUs (Intel Xeon)."]}}